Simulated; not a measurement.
{"formula": "TbHSe", "space_group": "P-6m2", "property": "electric field gradients and quadrupole couplings", "method": {"name": "r²SCAN", "program": "our DFT code", "known_error": "In our tests on 74 crystals, 83 quadrupole couplings of various elements lay typically 10% from the measured ones, and within 25% four times in five, though small ones can be far off."}, "notes": ["The gradients are for atoms at rest. Vzz is the tensor's principal value of largest size. A coupling is the size of eQVzz/h, for the isotope's tabulated quadrupole moment Q (Stone, IAEA, INDC(NDS)-0833, 2021).", "Our tests had no ²H.", "Any hyperfine field from the 4f moments of Tb is left out.", "The remaining notes are on the crystal's structure and ground state.", "Tb is calculated as trivalent, with its 4f electrons held in the core, so their moment and levels are left out. Its PAW file is pslibrary's, regenerated with an added f projector that was set by agreement with VASP.", "The gap in r²SCAN is usually too narrow, but the 4f levels that are left out, above all Pr's and Tb's, can really lie inside a wide gap, and make the real one narrower still."], "caution": "The crystal's structure or ground state is in some doubt; see the notes after the results.", "structure": {"cell": {"a": 3.847, "c": 3.923}, "sites": [["Tb", "1a", 0, 0, 0], ["H", "1c", "1/3", "2/3", 0], ["Se", "1f", "2/3", "1/3", 0.5]], "relaxed_in": "r²SCAN", "starting_structure": "a calculated one from the Materials Project"}, "values": {"sites": {"Tb": {"Vzz_1e21_V_per_m2": null}, "H": {"Vzz_1e21_V_per_m2": -0.48, "asymmetry": 0.0, "Vzz_axis": "along c", "isotope": "2H", "quadrupole_coupling_size_MHz": 0.033, "highest_NQR_line_MHz": 0.025}, "Se": {"Vzz_1e21_V_per_m2": 4.46, "asymmetry": 0.0}}}, "ground_state": {"method": "r²SCAN", "program": "our DFT code", "energy_above_hull_meV_per_atom": 0, "magnetic_order_without_4f_moments": "none"}, "notes_on_the_results": {"notes": ["In 10²¹ V/m², Vzz comes out as +6.41 (asymmetry 0.00) at Tb. That isn't given as a value, since the 4f electrons are frozen as a round shell, which leaves out their own gradient.", "The remaining notes are on the crystal's structure and ground state.", "Learned potentials relaxed some other structures of this formula and put them higher, and DFT didn't calculate them, so one may still be lower."]}, "run_times": {"this_property": ["Our DFT code, r²SCAN single point with electric field gradients (3 atoms, 10×10×10 k-mesh): 6 s on 4 vCPUs (Intel Xeon)."]}}